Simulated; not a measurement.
{"formula": "AcRu2B2", "space_group": "Fddd", "property": "Bader charges", "method": {"name": "r²SCAN, with Bader's analysis of the density", "program": "our DFT code", "known_error": "In our tests on over 100 crystals, our DFT code's and VASP's mean charges of an element differed by 0.01 e in the median, and by about 0.3 e at most, in perchlorates, where our DFT code's match a calculation with all the electrons."}, "notes": ["A Bader charge is not an oxidation state: in a salt it's usually smaller, and in an alloy it also counts how the atoms share the space.", "Our own script averages the atoms' charges, and gives any maximum of the density on a bond between two like atoms of a non-metal or metalloid to those atoms.", "Electrons between the atoms, as in an electride, count as an atom's unless the density has a maximum there.", "The values leave out spin–orbit coupling."], "structure": {"origin_choice": 2, "cell": {"a": 6.452, "b": 9.392, "c": 10.38}, "sites": [["Ac", "8a", 0.125, 0.125, 0.125], ["Ru", "16g", 0.125, 0.125, 0.4897], ["B", "16f", 0.125, 0.4521, 0.125]], "relaxed_in": "r²SCAN", "starting_structure": "a calculated one, made by putting other elements into a structure from the Materials Project or the Crystallography Open Database and relaxing it with the learned potential PET-OMat"}, "values": {"mean_charges_e": {"Ac": 1.71, "Ru": -0.48, "B": -0.38}, "mean_basin_volumes_Å3": {"Ac": 22.8, "Ru": 17.7, "B": 10.2}}, "ground_state": {"method": "r²SCAN", "program": "our DFT code", "energy_above_hull_meV_per_atom": 0, "magnetic_order": "none"}, "run_times": {"this_property": ["Our DFT code, r²SCAN single point with Bader charges (10 atoms, 576 k-points): 91 s on 4 vCPUs (Intel Xeon)."]}}